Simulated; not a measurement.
{"material": "amorphous Sn₀.₈Zr₀.₂O₂ on monolayer MoSe₂", "family": "amorphous insulators on monolayer channels", "design": {"channel": "MoSe2", "host": "Sn", "guest": "Zr", "share": 0.2, "nitrogen": 0}, "what": "one periodic stack of amorphous Sn₀.₈Zr₀.₂O₂ and monolayer MoSe₂, with two interfaces", "formula": "Mo12Sn36Zr9H8O94Se24", "method": "A stack is periodic, with one perfect trigonal prismatic sheet of 12 formula units between the two faces of a film of the insulator. The film was melted and quenched alone by the learned potential PET-MAD, with every mass set to 25 u, and four hydrogens on each face, which extra anions balance (two H₂O in an oxide). Restraints kept it within 21 Å, the anions apart, and each hydrogen on an anion near its face. That potential, with D3's dispersion, laid the sheet on the film and set the stack's height. Then r²SCAN+rVV10 relaxed its atoms for up to about eight steps at Γ, and r²SCAN at one other k-point lined up the sheet and the film's middle by the potentials at their atoms. The insulator's edges are medians over 6 cells of the glass alone, which PET-MAD quenched and r²SCAN relaxed. They are from PBE0 with 1/ε∞ of exact exchange, in one snapshot of PET-MAD's zero-point and 300 K vibrations. The sheet is cut from the 2H crystal, as r²SCAN+rVV10 relaxes that. Its edges are the free sheet's in HSE06, each moved as spin–orbit coupling moves r²SCAN's. The code is our DFT code, but for the crystal, the spin–orbit shifts and the glass's ε∞, which are VASP's.", "check_against_measurements": {"summary": "This method failed its check, against 20 barriers for holes by photoemission on MoS₂ and WS₂ of one or more layers. A change of insulator was 1.31 eV off (root mean square), where 0.5 was allowed and predicting no change gives 1.28. The values were 1.0 eV off, and the worst, one each of TiO₂ and ZnO, 2.5 eV. Three changes of channel on silica were 0.95 eV off, against 0.57. Six conduction edges by internal photoemission were from 0.4 eV too low to 1.4 eV too high. These figures are from before hydrogen was tethered to the anions in the melt. The channel's gap, which the barrier for electrons subtracts, is unchecked, as are the density, the permittivity and the bonds.", "properties": {}}, "caveats": ["The barriers rest on the dipoles of the film's faces, which the potential and the assumed amount of hydrogen set, and the standard errors leave that out. The potential feels no long-range field, and nothing keeps a film unpolarised. So a stack's barriers are for the film's middle, between faces whose own can differ by 2 eV. An insulator that is grown on a sheet may meet it quite differently, and its screening of the sheet's gap isn't included.", "A stack has a gap if r²SCAN gives it over 0.3 eV at its one k-point. The others are averaged in, and the mean is unsound if they are the majority.", "By our own rule, a cell is partly crystallised if its cations' strongest Bragg peak is over half a perfect crystal's. Glassy ones have 0.15 to 0.4 of it, and some lie between.", "The hybrid's gaps of these glasses can miss those of real films by about 2 eV either way. Silica's is 9.9 eV against a measured 8.9 (Afanas'ev and Stesmans, 2000).", "The quick quench leaves defects in some films, such as molecules of water, or silicon with under four anions."], "this_stack": {"electron_barrier_ev": -1.195, "hole_barrier_ev": 2.888, "r2scan_gap_at_one_k_point_ev": 0.84}, "mean_of_all_stacks": {"electron_barrier_ev": -1.094, "hole_barrier_ev": 2.785, "percent_with_a_gap": 93.75}, "partly_crystallised": false, "strongest_bragg_peak_of_the_cations": 0.169, "closest_pair_across_without_hydrogen": {"atoms": "Se–O", "angstrom": 2.76}, "hydrogens_on_no_anion": 0, "quench_ps": 15.0, "structure_from_learned_potential": {"lattice_angstrom": [[11.46, 0.0, 0.0], [-5.73, 9.924, 0.0], [0.0, 0.0, 25.541]], "sites_fractional": [["Mo", 0.1674, 0.6738, 0.0684], ["Se", 0.8343, 0.3432, 0.0046], ["Se", 0.8329, 0.3399, 0.1338], ["Mo", 0.3341, 0.008, 0.0681], ["Se", 0.9998, 0.6737, 0.0044], ["Se", 0.0015, 0.6743, 0.1342], ["Mo", 0.1669, 0.1731, 0.068], ["Se", 0.8362, 0.8418, 0.0038], ["Se", 0.832, 0.8392, 0.1334], ["Mo", 0.3337, 0.5081, 0.0665], ["Se", 0.0008, 0.1742, 0.0049], ["Se", 0.0007, 0.1735, 0.1333], ["Mo", 0.501, 0.8402, 0.0675], ["Se", 0.1644, 0.5064, 0.0029], ["Se", 0.1687, 0.5079, 0.133], ["Mo", 0.4998, 0.3411, 0.0663], ["Se", 0.1667, 0.007, 0.0037], ["Se", 0.1682, 0.0079, 0.1335], ["Mo", 0.6659, 0.6739, 0.0673], ["Se", 0.3322, 0.3398, 0.0016], ["Se", 0.3325, 0.3412, 0.1303], ["Mo", 0.8337, 0.007, 0.0687], ["Se", 0.5014, 0.6751, 0.0016], ["Se", 0.499, 0.6732, 0.1318], ["Mo", 0.6676, 0.174, 0.0678], ["Se", 0.334, 0.8411, 0.0036], ["Se", 0.3348, 0.8415, 0.1328], ["Mo", 0.8335, 0.5079, 0.0694], ["Se", 0.5008, 0.1732, 0.0023], ["Se", 0.5014, 0.1763, 0.1315], ["Mo", 0.001, 0.8407, 0.0691], ["Se", 0.6692, 0.5082, 0.0027], ["Se", 0.6638, 0.5068, 0.1318], ["Mo", 0.0006, 0.3408, 0.0689], ["Se", 0.6687, 0.0076, 0.0029], ["Se", 0.6662, 0.007, 0.1329], ["Zr", 0.0894, 0.8947, 0.3366], ["O", 0.334, 0.639, 0.7482], ["O", 0.9084, 0.7017, 0.4455], ["Sn", 0.0471, 0.6957, 0.8547], ["Sn", 0.0628, 0.3952, 0.3175], ["O", 0.9744, 0.6354, 0.7042], ["O", 0.7702, 0.2369, 0.8114], ["O", 0.5543, 0.6708, 0.2631], ["O", 0.8483, 0.9777, 0.4637], ["Sn", 0.3211, 0.1017, 0.8056], ["O", 0.3674, 0.1128, 0.2391], ["O", 0.452, 0.0837, 0.5943], ["O", 0.505, 0.3493, 0.5453], ["Sn", 0.2519, 0.9606, 0.5439], ["O", 0.3828, 0.013, 0.4875], ["Zr", 0.7689, 0.7456, 0.415], ["Sn", 0.4985, 0.6228, 0.7159], ["O", 0.8434, 0.3513, 0.7129], ["O", 0.5111, 0.9464, 0.4058], ["Sn", 0.9474, 0.0492, 0.3131], ["Sn", 0.2261, 0.2033, 0.3935], ["O", 0.9224, 0.9038, 0.3716], ["O", 0.3366, 0.2574, 0.8469], ["O", 0.0847, 0.5102, 0.3776], ["Sn", 0.9111, 0.3522, 0.8587], ["O", 0.707, 0.0248, 0.6246], ["O", 0.5932, 0.9255, 0.5284], ["O", 0.9221, 0.7394, 0.8121], ["O", 0.8221, 0.0984, 0.3617], ["O", 0.6789, 0.6199, 0.6882], ["O", 0.6119, 0.9453, 0.7746], ["Zr", 0.5536, 0.545, 0.5085], ["Sn", 0.9343, 0.3581, 0.5313], ["O", 0.7402, 0.5728, 0.5362], ["O", 0.2025, 0.9411, 0.6219], ["O", 0.7842, 0.448, 0.3768], ["Sn", 0.9164, 0.4697, 0.6519], ["O", 0.1393, 0.2472, 0.7599], ["Zr", 0.5555, 0.3825, 0.3849], ["O", 0.9971, 0.5516, 0.4797], ["Sn", 0.9764, 0.5893, 0.4041], ["O", 0.9264, 0.3178, 0.6139], ["O", 0.5233, 0.2483, 0.8025], ["O", 0.0406, 0.881, 0.5238], ["O", 0.3799, 0.7159, 0.5969], ["O", 0.6172, 0.6681, 0.782], ["Sn", 0.9314, 0.1635, 0.4285], ["O", 0.9818, 0.2132, 0.2681], ["O", 0.5757, 0.8047, 0.6774], ["Sn", 0.9331, 0.1491, 0.6218], ["O", 0.5761, 0.1225, 0.7047], ["O", 0.1939, 0.7613, 0.4257], ["O", 0.371, 0.498, 0.6608], ["O", 0.7793, 0.5966, 0.2455], ["Sn", 0.182, 0.2937, 0.8375], ["O", 0.1036, 0.0895, 0.6772], ["Sn", 0.1862, 0.686, 0.7188], ["O", 0.4744, 0.1664, 0.3773], ["O", 0.1699, 0.7569, 0.5402], ["O", 0.1852, 0.0051, 0.4068], ["O", 0.8557, 0.9537, 0.7974], ["Sn", 0.6058, 0.2647, 0.5747], ["O", 0.7508, 0.9189, 0.2879], ["O", 0.2914, 0.9346, 0.3309], ["Sn", 0.5553, 0.8383, 0.4603], ["O", 0.9164, 0.3099, 0.4553], ["O", 0.2047, 0.1155, 0.5428], ["O", 0.1135, 0.0124, 0.7998], ["O", 0.3128, 0.9585, 0.8508], ["O", 0.9154, 0.5162, 0.8812], ["Zr", 0.52, 0.4377, 0.8173], ["O", 0.7072, 0.6321, 0.3467], ["O", 0.4708, 0.7649, 0.8573], ["O", 0.1679, 0.3006, 0.6226], ["O", 0.1451, 0.6609, 0.7953], ["O", 0.9231, 0.4151, 0.2771], ["Sn", 0.0025, 0.0356, 0.5162], ["O", 0.6075, 0.3363, 0.2989], ["Sn", 0.6711, 0.005, 0.7037], ["O", 0.9268, 0.9768, 0.5944], ["O", 0.9578, 0.8872, 0.2739], ["O", 0.6183, 0.5347, 0.8796], ["O", 0.9141, 0.7213, 0.6091], ["O", 0.2104, 0.6818, 0.8911], ["Sn", 0.8283, 0.6635, 0.7443], ["Zr", 0.2533, 0.5265, 0.604], ["Sn", 0.6837, 0.2903, 0.7571], ["O", 0.1046, 0.42, 0.8401], ["Zr", 0.2779, 0.2954, 0.6955], ["Zr", 0.9602, 0.9301, 0.8612], ["O", 0.0463, 0.134, 0.878], ["O", 0.1483, 0.1027, 0.3215], ["Sn", 0.6503, 0.8358, 0.824], ["Sn", 0.3398, 0.9656, 0.4128], ["O", 0.0639, 0.848, 0.8969], ["O", 0.1025, 0.1724, 0.4562], ["Sn", 0.3165, 0.2897, 0.575], ["O", 0.6511, 0.7341, 0.4806], ["O", 0.3507, 0.4799, 0.8395], ["O", 0.0772, 0.2562, 0.3667], ["O", 0.1428, 0.488, 0.536], ["O", 0.6266, 0.5277, 0.4386], ["Sn", 0.2084, 0.6512, 0.4861], ["O", 0.9654, 0.1849, 0.5429], ["O", 0.8792, 0.0974, 0.7], ["Sn", 0.634, 0.9516, 0.3421], ["O", 0.3016, 0.8785, 0.7067], ["Sn", 0.752, 0.7399, 0.2796], ["O", 0.4279, 0.4272, 0.7452], ["Sn", 0.7152, 0.5941, 0.6144], ["O", 0.7317, 0.2572, 0.5289], ["Sn", 0.9508, 0.6747, 0.5273], ["Sn", 0.4076, 0.495, 0.2833], ["O", 0.3994, 0.3849, 0.3434], ["Sn", 0.458, 0.1066, 0.3028], ["O", 0.3783, 0.2443, 0.6417], ["O", 0.1297, 0.5523, 0.6605], ["Sn", 0.0191, 0.9047, 0.6402], ["Sn", 0.9987, 0.0442, 0.7447], ["O", 0.985, 0.686, 0.3345], ["O", 0.7637, 0.8369, 0.8836], ["O", 0.9346, 0.52, 0.5748], ["O", 0.9239, 0.852, 0.7097], ["Zr", 0.3787, 0.0565, 0.6715], ["O", 0.6278, 0.8109, 0.3897], ["O", 0.2326, 0.4794, 0.2763], ["O", 0.7012, 0.4113, 0.632], ["O", 0.8852, 0.2249, 0.9145], ["O", 0.4576, 0.3872, 0.2351], ["O", 0.3825, 0.6666, 0.4704], ["O", 0.3276, 0.1435, 0.7295], ["O", 0.5751, 0.0321, 0.2888], ["Sn", 0.2967, 0.6217, 0.829], ["O", 0.3639, 0.4679, 0.5473], ["Sn", 0.8227, 0.5033, 0.3006], ["O", 0.7045, 0.4769, 0.7728], ["O", 0.6076, 0.6718, 0.5834], ["O", 0.3934, 0.3045, 0.435], ["Sn", 0.5798, 0.833, 0.5952], ["H", 0.5626, 0.3632, 0.272], ["H", 0.5202, 0.4462, 0.2089], ["H", 0.9003, 0.2052, 0.2533], ["H", 0.3827, 0.2034, 0.2332], ["H", 0.2422, 0.9441, 0.876], ["H", 0.6723, 0.6291, 0.8888], ["H", 0.286, 0.7702, 0.8994], ["H", 0.9345, 0.1788, 0.9036]]}, "structure_after_r2scan": {"lattice_angstrom": [[11.46, 0.0, 0.0], [-5.73, 9.924, 0.0], [0.0, 0.0, 25.541]], "sites_fractional": [["Mo", 0.1344, 0.6753, 0.0698], ["Se", 0.8026, 0.3436, 0.005], ["Se", 0.8005, 0.3418, 0.1355], ["Mo", 0.3011, 0.0094, 0.0702], ["Se", 0.9674, 0.6771, 0.0056], ["Se", 0.9693, 0.6739, 0.1359], ["Mo", 0.1343, 0.1743, 0.0717], ["Se", 0.8027, 0.8427, 0.007], ["Se", 0.7989, 0.8383, 0.1374], ["Mo", 0.3, 0.5097, 0.0688], ["Se", 0.9676, 0.1719, 0.008], ["Se", 0.9673, 0.1758, 0.1365], ["Mo", 0.468, 0.8426, 0.0698], ["Se", 0.1313, 0.507, 0.0044], ["Se", 0.1351, 0.5094, 0.1349], ["Mo", 0.4672, 0.3424, 0.0685], ["Se", 0.1327, 0.0089, 0.0063], ["Se", 0.1366, 0.009, 0.137], ["Mo", 0.6333, 0.6754, 0.0703], ["Se", 0.2978, 0.3401, 0.0042], ["Se", 0.3013, 0.3451, 0.1337], ["Mo", 0.8001, 0.007, 0.0723], ["Se", 0.4683, 0.6763, 0.0041], ["Se", 0.4652, 0.6748, 0.1346], ["Mo", 0.6357, 0.1757, 0.0693], ["Se", 0.3015, 0.8436, 0.0051], ["Se", 0.3011, 0.8423, 0.1351], ["Mo", 0.8022, 0.5091, 0.0704], ["Se", 0.4677, 0.1746, 0.004], ["Se", 0.4701, 0.1777, 0.1331], ["Mo", 0.9684, 0.8418, 0.0722], ["Se", 0.636, 0.5103, 0.0046], ["Se", 0.6339, 0.5083, 0.1334], ["Mo", 0.9673, 0.3416, 0.0706], ["Se", 0.6373, 0.0085, 0.0051], ["Se", 0.6322, 0.0088, 0.1357], ["Zr", 0.0907, 0.8605, 0.3424], ["O", 0.3456, 0.6537, 0.7484], ["O", 0.8975, 0.6609, 0.4446], ["Sn", 0.0568, 0.7043, 0.8548], ["Sn", 0.0694, 0.3752, 0.3118], ["O", 0.9797, 0.6442, 0.7039], ["O", 0.7897, 0.2503, 0.8089], ["O", 0.56, 0.6426, 0.2533], ["O", 0.8204, 0.0046, 0.4657], ["Sn", 0.3384, 0.1145, 0.8049], ["O", 0.352, 0.0799, 0.2428], ["O", 0.5019, 0.1161, 0.6021], ["O", 0.5047, 0.3549, 0.5415], ["Sn", 0.2305, 0.9645, 0.5324], ["O", 0.391, 0.0304, 0.4899], ["Zr", 0.7645, 0.7096, 0.4098], ["Sn", 0.5099, 0.6366, 0.717], ["O", 0.8453, 0.3527, 0.7089], ["O", 0.5454, 0.9563, 0.4096], ["Sn", 0.9451, 0.0138, 0.3118], ["Sn", 0.2116, 0.1686, 0.3945], ["O", 0.9222, 0.8787, 0.3758], ["O", 0.349, 0.2694, 0.845], ["O", 0.0882, 0.4926, 0.3716], ["Sn", 0.9232, 0.3619, 0.8596], ["O", 0.7209, 0.0362, 0.626], ["O", 0.5989, 0.9331, 0.5316], ["O", 0.9344, 0.7512, 0.8118], ["O", 0.8305, 0.0816, 0.3566], ["O", 0.6888, 0.6381, 0.687], ["O", 0.6306, 0.9563, 0.7751], ["Zr", 0.5532, 0.5596, 0.5094], ["Sn", 0.9499, 0.3729, 0.5297], ["O", 0.7411, 0.5747, 0.5373], ["O", 0.2187, 0.9649, 0.6124], ["O", 0.7697, 0.4122, 0.3777], ["Sn", 0.9232, 0.4814, 0.6516], ["O", 0.1546, 0.2579, 0.7592], ["Zr", 0.5432, 0.3643, 0.384], ["O", 0.0281, 0.5595, 0.4805], ["Sn", 0.9583, 0.5304, 0.4076], ["O", 0.937, 0.3314, 0.6123], ["O", 0.5399, 0.2625, 0.8054], ["O", 0.0244, 0.8806, 0.5132], ["O", 0.3782, 0.7207, 0.5949], ["O", 0.6374, 0.6845, 0.7809], ["Sn", 0.9326, 0.1743, 0.4217], ["O", 0.9951, 0.185, 0.2676], ["O", 0.5761, 0.8173, 0.6783], ["Sn", 0.9421, 0.1626, 0.622], ["O", 0.5829, 0.1273, 0.7094], ["O", 0.2499, 0.7656, 0.4296], ["O", 0.3804, 0.5079, 0.6624], ["O", 0.7876, 0.5681, 0.244], ["Sn", 0.1956, 0.3073, 0.8371], ["O", 0.126, 0.0954, 0.6791], ["Sn", 0.1929, 0.6969, 0.7191], ["O", 0.4765, 0.1509, 0.3764], ["O", 0.17, 0.7675, 0.5362], ["O", 0.1887, 0.9792, 0.4111], ["O", 0.8742, 0.9679, 0.798], ["Sn", 0.625, 0.293, 0.572], ["O", 0.7502, 0.8881, 0.2881], ["O", 0.2951, 0.9142, 0.3349], ["Sn", 0.6064, 0.8592, 0.4635], ["O", 0.924, 0.3246, 0.4503], ["O", 0.1939, 0.1234, 0.537], ["O", 0.131, 0.0234, 0.7987], ["O", 0.3354, 0.9684, 0.8456], ["O", 0.9224, 0.5248, 0.879], ["Zr", 0.5338, 0.4493, 0.8179], ["O", 0.6998, 0.5988, 0.3418], ["O", 0.4873, 0.7747, 0.8564], ["O", 0.1713, 0.3035, 0.6243], ["O", 0.1572, 0.6745, 0.7952], ["O", 0.9163, 0.3827, 0.2782], ["Sn", 0.9793, 0.0321, 0.5155], ["O", 0.605, 0.3094, 0.2965], ["Sn", 0.6864, 0.0211, 0.7048], ["O", 0.9389, 0.9898, 0.5956], ["O", 0.9589, 0.8528, 0.2779], ["O", 0.6379, 0.551, 0.8775], ["O", 0.9271, 0.7386, 0.6057], ["O", 0.2184, 0.6839, 0.8905], ["Sn", 0.835, 0.6768, 0.745], ["Zr", 0.2578, 0.5291, 0.6085], ["Sn", 0.6949, 0.3003, 0.7576], ["O", 0.1159, 0.4309, 0.8383], ["Zr", 0.2947, 0.3058, 0.6967], ["Zr", 0.981, 0.946, 0.862], ["O", 0.0631, 0.1489, 0.878], ["O", 0.142, 0.0709, 0.3251], ["Sn", 0.6695, 0.8493, 0.8254], ["Sn", 0.3644, 0.9643, 0.4156], ["O", 0.0855, 0.8624, 0.895], ["O", 0.0772, 0.1414, 0.4514], ["Sn", 0.3167, 0.2896, 0.5733], ["O", 0.6958, 0.7456, 0.4807], ["O", 0.3641, 0.4926, 0.8389], ["O", 0.0896, 0.2522, 0.3663], ["O", 0.1595, 0.4936, 0.5373], ["O", 0.6033, 0.5129, 0.4384], ["Sn", 0.2471, 0.6674, 0.4935], ["O", 0.9699, 0.1963, 0.5419], ["O", 0.8962, 0.1095, 0.7], ["Sn", 0.6391, 0.9312, 0.3422], ["O", 0.2968, 0.8859, 0.7], ["Sn", 0.752, 0.7091, 0.2738], ["O", 0.4434, 0.4416, 0.7455], ["Sn", 0.7282, 0.6153, 0.6138], ["O", 0.7505, 0.294, 0.5228], ["Sn", 0.953, 0.6733, 0.5238], ["Sn", 0.4086, 0.4715, 0.2753], ["O", 0.4054, 0.376, 0.3391], ["Sn", 0.4576, 0.0829, 0.3023], ["O", 0.3855, 0.2525, 0.6392], ["O", 0.1348, 0.5576, 0.6631], ["Sn", 0.0366, 0.9172, 0.6402], ["Sn", 0.0144, 0.0543, 0.7445], ["O", 0.9786, 0.6531, 0.3417], ["O", 0.7846, 0.8497, 0.8836], ["O", 0.9488, 0.5332, 0.5742], ["O", 0.935, 0.8627, 0.7085], ["Zr", 0.3944, 0.0723, 0.6678], ["O", 0.6332, 0.7913, 0.3897], ["O", 0.2371, 0.4656, 0.2708], ["O", 0.7146, 0.4326, 0.6316], ["O", 0.8894, 0.2296, 0.9137], ["O", 0.4477, 0.3501, 0.2317], ["O", 0.4307, 0.6776, 0.4821], ["O", 0.3543, 0.164, 0.7292], ["O", 0.5733, 0.0059, 0.2896], ["Sn", 0.3103, 0.635, 0.8293], ["O", 0.3704, 0.4738, 0.552], ["Sn", 0.8174, 0.4732, 0.3017], ["O", 0.7136, 0.487, 0.7704], ["O", 0.6168, 0.6892, 0.5828], ["O", 0.379, 0.2796, 0.4314], ["Sn", 0.5791, 0.8428, 0.5979], ["H", 0.5607, 0.3341, 0.2685], ["H", 0.5049, 0.4003, 0.2023], ["H", 0.924, 0.1749, 0.2442], ["H", 0.3693, 0.1703, 0.2344], ["H", 0.2693, 0.9522, 0.8732], ["H", 0.6908, 0.6433, 0.8896], ["H", 0.2873, 0.763, 0.9086], ["H", 0.9451, 0.1889, 0.9048]]}, "definitions": "The barrier for holes is the channel's valence edge less the insulator's, and that for electrons is the insulator's conduction edge less the channel's. By our own rule, the glass's valence edge passes over one filled level for every 20 anions, which in oxides usually puts it 0.2 to 0.7 eV under the highest, and with nitrogen can put it further. Its conduction edge passes over up to as many empty levels that are spread over fewer than ten atoms.", "run_times": ["r²SCAN and HSE06 on the channel in our DFT code, 2 runs (3 to 12 atoms): 10 to 58 s each on 16 vCPUs (AMD EPYC).", "melt, quench and vibrations of the glass with PET-MAD, 6 runs (105 atoms): 1,659 to 2,196 s each on 4 vCPUs (AMD EPYC).", "r²SCAN relaxation of the glass in our DFT code, 6 runs (105 atoms): 96 to 334 s each on 16 vCPUs (AMD EPYC, Intel Xeon).", "levels of the glass in our DFT code, once with HSE06 and twice with dielectric-dependent PBE0, 6 runs (105 atoms): 301 to 720 s each on 16 vCPUs (AMD EPYC, Intel Xeon).", "melt and quench of the film with PET-MAD, 16 runs (147 atoms): 1,055 to 3,185 s each on 4 vCPUs (AMD EPYC, Intel Xeon).", "relaxation of the sheet on the film with PET-MAD and D3, 16 runs (183 atoms): 414 to 853 s each on 4 vCPUs (AMD EPYC).", "r²SCAN+rVV10 relaxation of the stack in our DFT code, 16 runs (183 atoms): 95 to 271 s each on 16 vCPUs (AMD EPYC, Intel Xeon)."]}